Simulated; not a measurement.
{"formula": "Sr2Rh4GeAs3", "space_group": "P-4m2", "property": "optical response and colour of a metal", "method": {"name": "r²SCAN", "program": "dft", "known_error": "In our tests on 21 metals, its reflectance near 633 nm missed the measured one by 4 percentage points in the median, but by 19 to 28 in copper, TiN and AuAl₂, and in an earlier test by 38 in VN."}, "notes": ["The spectrum is that of independent particles, without local fields or spin–orbit coupling. The free electrons' damping isn't calculated, but taken as 0.1 eV. The transitions between bands are smeared by 0.1 eV, and their lifetimes, which would smooth peaks and dips, are left out.", "A reflectance is a flat surface's at normal incidence, and the colour is that of its mirror reflection in daylight. They and ε are means over polarisations. The film is free-standing and has that mean ε, and the sunlight is AM1.5G. The sphere is far smaller than the wavelength, and a value for a range is a mean over photon energy.", "The lowest plasmon is taken as the first energy at which ε₁ rises through zero with an ε₂ under 2, or under 5 if that zero is sharp. The strongest peak of energy loss can lie far higher. Over 8 eV ε₁ often grazes zero, so the plasmon can be many eV wide, and another zero could have counted. Its energy hasn't been tested against measurement."], "values": {"unscreened_plasma_energy_of_free_electrons_eV": 3.64, "least_unscreened_plasma_energy_over_polarisations_eV": 2.25, "polarisation_of_plasmon_and_onset": "across c", "lowest_plasmon_eV": 16.16, "interband_onset_eV": null, "reflectance_percent": {"450 nm": 43, "550 nm": 50, "633 nm": 53, "650 nm": 54}, "permittivity_at_633_nm": {"ε1": -3.5, "ε2": 11}, "interband_ε2": {"0.5 eV": 62, "0.75 eV": 58, "1 eV": 36, "1.25 eV": 28, "1.5 eV": 18, "2 eV": 11, "3 eV": 7.4, "5 eV": 5.9}, "plasmonic_quality_−ε1/ε2_at_633_nm": 0.33, "colour_CIELAB": {"L*": 76, "a*": 0, "b*": 8, "C*": 8}, "sunlight_absorbed_by_an_opaque_piece_percent": 41, "daylight_through_a_10_nm_film_percent": 38, "width_of_hyperbolic_range_eV": 0.0, "absorption_of_a_small_sphere_in_water_um2_per_um3": {"400 to 700 nm": 27, "700 to 1350 nm": 6.1}, "mean_interband_ε2_from_800_to_2500_nm": 39}, "structure": {"cell": {"a": 4.276, "c": 10.186}, "sites": [["Sr", "2g", 0, 0.5, 0.2553], ["Rh", "1a", 0, 0, 0], ["Rh", "1b", 0.5, 0.5, 0], ["Rh", "2g", 0, 0.5, 0.6225], ["Ge", "1c", 0.5, 0.5, 0.5], ["As", "1d", 0, 0, 0.5], ["As", "2g", 0, 0.5, 0.8676]], "relaxed_in": "r²SCAN", "starting_structure": "a calculated one from the Alexandria database"}, "ground_state": {"method": "r²SCAN", "program": "dft", "energy_above_hull_meV_per_atom": 60, "magnetic_order": "none"}, "notes_on_the_results": {"notes": ["The free electrons' plasma energy is 3.64 eV (4.2 across c and 2.3 along c). The plasmon is given for light polarised across c, where the crystal conducts best. That polarisation's ε₁ first rises through zero at 1.99 eV, but with an ε₂ of 12 that is too damped to count as a plasmon. The lowest zero that is sharp, or has little loss, is the plasmon at 16.16 eV.", "Up to 8 eV, the mean ε₂ of the transitions between bands has a local peak of 7.5 at 6.0 eV. For light polarised across c, the ε₂ of the transitions between bands is already over 1 at 0.3 eV, the lowest energy that is looked at, so no onset is given. A clear window, in which it stays under 1 just above the plasmon, is looked for only where the plasmon lies under 5 eV.", "At 633 nm, by axis, ε is −0.23 + 12i across c and −10 + 8.7i along c. Depending on the polarisation, it reflects 45% across c and 70% along c, a contrast of 24 points by the unrounded values.", "Between 0.5 and 5 eV, a small sphere of it in water absorbs with its most prominent peak at 3.32 eV, where its cross-section for each volume is 42 μm² per μm³ and ε is 0.50 + 4.6i for the polarisation that absorbs most. The sphere's plasmon needs ε₁ near −3.5 and a small ε₂.", "From 0.3 eV, the lowest energy that is looked at, to 0.72 eV, ε₁ is negative for one polarisation and positive for another, and that is the widest of several such stretches. But to count as hyperbolic it has to be larger in size than ε₂ in both, and no such range is 0.05 eV wide. Within that stretch it comes nearest at 0.48 eV, where ε is −63 + 67i across c and 17 + 95i along c."]}, "run_times": {"this_property": ["r²SCAN single point with independent-particle optics (10 atoms, 294 k-points, 147-point k-mesh for the optics, 161 bands, k·p interpolation between the k-points): 2.1 min on 4 vCPUs (AMD EPYC)."]}}